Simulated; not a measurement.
{"formula": "PbCrO4", "space_group": "Pnma", "property": "spin–orbit splittings at the band edges", "method": {"name": "r²SCAN with spin–orbit coupling", "program": "dft", "known_error": "In our tests on 11 semiconductors with no atom heavier than tellurium, r²SCAN's split-off energies were typically 5% under the measured ones (in Carrier and Wei, arXiv:cond-mat/0403409), while its gaps are usually too narrow, and its spin splittings have had only one test against measurement (Sakano et al., arXiv:1205.3005)."}, "notes": ["The bands, and so the gap, were made self-consistent with spin–orbit coupling, with no atom moved.", "The crystal has an inversion, which with time reversal keeps every level twofold, so no band's spins are split.", "Coordinates of k are in the reciprocal axes of the conventional cell.", "The remaining notes are on the crystal's structure and ground state.", "A real form can lie above another if it is made at high pressure or temperature. DFT can also misrank two forms, as r²SCAN puts rutile above anatase, and hcp Co above bcc.", "The gap in r²SCAN is typically 20 to 30% too narrow, by our tests."], "structure": {"cell": {"a": 8.34, "b": 5.705, "c": 7.412}, "sites": [["Pb", "4c", 0.2052, 0.25, 0.1951], ["Cr", "4c", 0.056, 0.25, 0.6766], ["O", "4c", 0.2002, 0.25, 0.5272], ["O", "4c", 0.3815, 0.25, 0.9206], ["O", "8d", 0.0721, 0.0089, 0.7997]], "relaxed_in": "r²SCAN", "starting_structure": "a measured one from the Crystallography Open Database"}, "values": {"r²SCAN_gap_without_the_coupling_eV": 2.07, "r²SCAN_gap_with_the_coupling_eV": 1.98, "valence_top_at": "near k = (0, 0, 0.38)", "conduction_bottom_at": "Γ", "valence_spin_splitting_meV": 0, "valence_spin_splitting_coefficient_α_eV_Å": 0, "conduction_spin_splitting_meV": 0, "conduction_spin_splitting_coefficient_α_eV_Å": 0}, "measured": ["Measured on PbCrO4 (monazite, monoclinic P21/n, P21/c): band gap 2.3 eV (optical absorption).", "Measured on CrPbO4 (P21/c): optical gap 2.3 eV (at room temperature, by optical absorption, on a natural crystal)."], "ground_state": {"method": "r²SCAN", "program": "dft", "energy_above_hull_meV_per_atom": 21, "magnetic_order": "none"}, "notes_on_the_results": {"notes": ["Without the coupling, neither edge is a threefold level that lies clear of the other bands, so no split-off energy is given.", "The remaining notes are on the crystal's structure and ground state.", "The crystal lies 21 meV per atom above another structure of this formula, a measured one (COD 9015975) in space group P2_1/c."]}, "run_times": {"this_property": ["r²SCAN+SOC single point with band energies (24 atoms, 24 k-points, with a search for the band edges over many further k-points): 15 s on 16 vCPUs (AMD EPYC)."]}}